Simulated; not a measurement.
{"formula": "Ac2Al3Si", "space_group": "Pmm2", "property": "orbital make-up of the electronic states", "method": {"name": "r²SCAN, with Löwdin's projections of the states", "program": "our DFT code", "known_error": "In our tests on 61 crystals, our DFT code and VASP agreed within 0.05 eV on a centre and 1 point on a share nine times in ten, but another choice of orbitals often changes a share by 10 to 60% of itself, and typically moves a centre by 0.1 eV, or by 0.3 for an early metal's d and 0.7 for a metal's p."}, "notes": ["Our DFT code projects the states on free atoms' orbitals, made orthogonal by Löwdin's method, and our own script averages over energy, so counts and shares are approximate.", "A shell's centre is the mean energy of the middle 80% of its filled states, over all its element's atoms, and its marks are the means around their 10% and 90% points. Its count includes its share of the bonds, so a formally empty shell has one too.", "Energies are from the Fermi level, and states are counted down to −12 eV, or −17 for Ac 6d, Al 3p and Si 3p. A shell may have gaps between its marks, so its centre is a mean and needn't be a level. Weight in a distant band can pull a mark far out, and the centre too.", "Densities of states are of both spins, and are converged to about 5%, except beside narrow peaks and in dips. Those at the Fermi level are averaged over about 0.1 eV, so beside a steep edge they take in its tail.", "The rest of the states lies in shells that aren't named, such as most elements' outer s, or in no orbital, as between the atoms. Most metals' empty p shells aren't projected on, so their neighbours' counts and shares take in part of that weight.", "The d shell of Ac is wide enough to take in part of the neighbours' states, so its weight in the filled states and at the Fermi level can be too high.", "The f shell of Ac is empty in the free atom, so its count is mixed in from other states, and its weight in the filled states and at the Fermi level depends much on the projection.", "The values leave out spin–orbit coupling."], "structure": {"cell": {"a": 4.407, "b": 4.746, "c": 7.622}, "sites": [["Ac", "1a", 0, 0, 0], ["Ac", "1c", 0.5, 0, 0.4877], ["Al", "1b", 0, 0.5, 0.3247], ["Al", "1b", 0, 0.5, 0.6637], ["Al", "1d", 0.5, 0.5, 0.8317], ["Si", "1d", 0.5, 0.5, 0.1592]], "relaxed_in": "r²SCAN", "starting_structure": "a calculated one from the Alexandria database"}, "values": {"filled_shells": {"Ac 6d": {"electrons_per_atom": 2.2, "centre_eV": -1.99, "lower_mark_eV": -6.7, "upper_mark_eV": -0.3}, "Ac 5f": {"electrons_per_atom": 0.3, "centre_eV": -2.9, "lower_mark_eV": -6.8, "upper_mark_eV": -0.5}, "Al 3p": {"electrons_per_atom": 2.2, "centre_eV": -2.55, "lower_mark_eV": -8.5, "upper_mark_eV": -0.6}, "Si 3p": {"electrons_per_atom": 3.0, "centre_eV": -2.86, "lower_mark_eV": -6.0, "upper_mark_eV": -1.2}}, "states_at_the_fermi_level_per_eV_per_atom": 0.38, "mean_states_per_eV_per_atom_in_ranges_from_the_fermi_level": {"−1.5 to 0 eV": 0.62, "−0.3 to 0 eV": 0.4, "0 to 0.3 eV": 0.35, "0 to 1.5 eV": 0.44}, "shares_at_the_fermi_level_percent": {"Ac 6d": 62, "Al 3p": 22, "Ac 5f": 6, "Si 3p": 4, "the rest": 5}, "states_at_the_fermi_level_per_eV_per_atom_of_its_element": {"Ac 6d": 0.71, "Ac 5f": 0.067, "Al 3p": 0.17, "Si 3p": 0.1}}, "ground_state": {"method": "r²SCAN", "program": "our DFT code", "energy_above_hull_meV_per_atom": 0, "magnetic_order": "none"}, "notes_on_the_results": {"notes": ["Within 1.5 eV of the Fermi level the density of states, per eV and atom and averaged over about 0.1 eV, is highest (0.84) at −0.70 eV. It stays above half of that from −2.98 to −0.23 eV, which reaches beyond those 1.5 eV. Within 1.5 eV of the Fermi level it is lowest (0.15) at +0.55 eV."]}, "run_times": {"this_property": ["Our DFT code, r²SCAN single point with density of states (6 atoms, 320 k-points, 1,890-point k-mesh for the density of states): 33 s on 16 vCPUs (Intel Xeon)."]}}